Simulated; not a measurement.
{"formula": "Cs2CdGe3S8", "space_group": "P2_12_12_1", "property": "the band gap as a Kohn–Sham gap plus an explicit derivative discontinuity", "method": {"name": "the GLLB-SC potential, starting from the crystal as relaxed in r²SCAN+rVV10", "program": "GPAW 26.7.0", "run_in": "GLLB-SC", "in_general": "Kuisma and colleagues' potential (2010) models exact exchange, and jumps when an electron is added. It runs self-consistently on the ground state's structure, in any antiferromagnetic order, without spin–orbit coupling. Against measured gaps (Tran and Blaha's list, 2017), at measured cells, ours err by 0.35 eV without bias for 29 common s–p semiconductors. They average 0.8 eV too high for 19 wide-gap insulators, and 0.9 too low for four copper(I) compounds. GPAW gives the levels and the discontinuity, and our own scripts find the band edges. Any check in JDFTx uses pseudopotentials from an atomic solver of our own, since it can't read GPAW's files."}, "structure": {"cell": {"a": 7.422, "b": 12.317, "c": 17.122}, "sites": [["Cs", "4a", 0.2314, 0.1901, 0.3485], ["Cs", "4a", 0.2466, 0.1273, 0.9469], ["Cd", "4a", 0.026, 1, 0.6527], ["Ge", "4a", 0.0258, 0.5291, 0.3455], ["Ge", "4a", 0.2339, 0.5503, 0.6762], ["Ge", "4a", 0.2398, 0.5582, 0.017], ["S", "4a", 0.0025, 0.1216, 0.7713], ["S", "4a", 0.0056, 0.4186, 0.2383], ["S", "4a", 0.0088, 0.1201, 0.5319], ["S", "4a", 0.0095, 0.4094, 0.4477], ["S", "4a", 0.2137, 0.1309, 0.1506], ["S", "4a", 0.2153, 0.3744, 0.6377], ["S", "4a", 0.2317, 0.382, 0.0539], ["S", "4a", 0.2369, 0.3696, 0.8428]], "relaxed_in": "r²SCAN+rVV10", "starting_structure": "a measured one from the Crystallography Open Database"}, "values": {"band_gap_in_GLLB-SC_in_eV": 4.09, "excess_of_the_least_direct_gap_over_the_band_gap_in_GLLB-SC_in_eV": 0}, "notes_on_the_results": {"notes": ["Band gap in GLLB-SC, by GPAW, on the structure that r²SCAN+rVV10 gave: 4.09 eV, direct, at a point near k = (0, 0.22, 0). Here k is in the reciprocal axes of the conventional cell.", "The Kohn–Sham levels lie 2.89 eV apart, and the derivative discontinuity raises the empty ones by 1.19 eV.", "Band gap in r²SCAN+rVV10 itself, by our DFT code in the ground state: 2.69 eV, direct, at a point near k = (0, 0.22, 0)."]}, "run_times": {"this_calculation": ["GPAW, GLLB-SC ground state and band-edge search (56 atoms, 8 k-points): 4.6 h on 16 vCPUs (Intel Xeon)."]}}